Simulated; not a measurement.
{"material": "amorphous Y₀.₆Si₀.₄O₁.₂₄N₀.₃₁ on 4H-SiC", "family": "amorphous insulators on GaN and silicon carbide", "design": {"channel": "4H-SiC", "host": "Y", "guest": "Si", "share": 0.4, "nitrogen": 0.2}, "what": "one periodic stack of amorphous Y₀.₆Si₀.₄O₁.₂₄N₀.₃₁ and 4H-SiC(0001), with two interfaces", "formula": "Y24C120H24N14O59Si136", "method": "Quenched from the melt with the learned potential PET-MAD, and partly relaxed in r²SCAN with the channel's inner planes held. The barriers use this stack's line-up, HSE06 edges for the channel, and dielectric-dependent PBE0 edges for the vibrating glass. The channel is two mirrored halves, whose backs are capped with hydrogen and face each other across a gap.", "check_against_measurements": {"summary": "Barriers for holes were compared with 18 photoemission values from three groups, mostly of simple oxides on GaN. A change of insulator within one group's values was 0.63 eV off, against 1.03 eV for predicting no change, but among the metal oxides alone it was hardly better than predicting no change. Barriers for electrons failed the same check (1.6 eV off, no better than no change), and oxynitrides, the interface's own dipole and the other properties are unchecked.", "properties": {"barrier for holes": {"bar": "missed, with an error in a change of 0.63 eV, where 0.5 was allowed and predicting no change gives 1.03", "least_change_taken_as_resolved": "0.65 eV"}}, "failed": {"barrier for electrons": "an error in a change of 1.63 eV, against a bar of 0.50 and 1.60 for predicting no change"}}, "known_limit": "Against 12 measured cases on GaN and SiC, ten of this method's conduction edges were within about 0.8 eV, as often high as low. MgO's was about 3 eV too low, and that of an oxide of Al and Ti 1.5 eV too high. So a change in the barrier for electrons between insulators was no better than predicting none.", "caveats": ["By our own rule, a cell is partly crystallised if its cations' strongest Bragg peak is over half a perfect crystal's. Glassy ones have 0.15 to 0.4 of it, and some lie between.", "The hybrid's gaps of these glasses can miss those of real films by about 2 eV either way. Silica's is 9.9 eV against a measured 8.9 (Afanas'ev and Stesmans, 2000), and MgO's barriers on GaN are 2.3 eV for holes and 0.1 for electrons, against a measured 1.2 and 2.8 (Supardan and colleagues, 2019)."], "quench_ps": 13.8, "partly_crystallised": false, "strongest_bragg_peak_of_the_cations": 0.242, "barriers_ev": {"electrons": 1.086, "holes": 1.265}, "r2scan_gap_at_one_k_point_ev": 1.763, "largest_force_left_ev_angstrom": 0.066, "structure_from_learned_potential": {"lattice_angstrom": [[9.228, 5.328, 0.0], [-9.228, 5.328, 0.0], [0.0, 0.0, 45.935]], "sites_fractional": [["Si", 0.0026, 0.5001, 0.5986], ["Si", 0.1666, 0.8322, 0.5969], ["Si", 0.0044, 0.0059, 0.5982], ["Si", 0.1663, 0.3333, 0.5952], ["Si", 0.3353, 0.6731, 0.5953], ["Si", 0.335, 0.1682, 0.5955], ["Si", 0.5016, 0.5009, 0.5886], ["Si", 0.6642, 0.8337, 0.5998], ["Si", 0.5001, 0.0069, 0.5978], ["Si", 0.6727, 0.3388, 0.5951], ["Si", 0.8339, 0.6651, 0.5985], ["Si", 0.8329, 0.1662, 0.5984], ["C", 0.1669, 0.6659, 0.5824], ["C", 0.3336, 0.0016, 0.5827], ["C", 0.1694, 0.1693, 0.5818], ["C", 0.3347, 0.5038, 0.5832], ["C", 0.5029, 0.8395, 0.5837], ["C", 0.5016, 0.3344, 0.5817], ["C", 0.6684, 0.669, 0.5839], ["C", 0.8325, 0.9982, 0.5847], ["C", 0.6673, 0.1683, 0.5832], ["C", 0.8389, 0.5045, 0.5829], ["C", 0.9989, 0.834, 0.5844], ["C", 0.9998, 0.3331, 0.5835], ["Si", 0.1661, 0.6665, 0.5418], ["Si", 0.3332, 0.9998, 0.5418], ["Si", 0.1661, 0.166, 0.5414], ["Si", 0.3327, 0.5007, 0.5409], ["Si", 0.501, 0.8358, 0.5422], ["Si", 0.5001, 0.3328, 0.5405], ["Si", 0.6682, 0.6683, 0.5415], ["Si", 0.8329, 0.9996, 0.543], ["Si", 0.6667, 0.1662, 0.5421], ["Si", 0.8355, 0.5014, 0.542], ["Si", 0.9998, 0.8334, 0.5427], ["Si", 0.9991, 0.3327, 0.5422], ["C", 0.1667, 0.5, 0.5282], ["C", 0.3333, 0.8333, 0.5282], ["C", 0.1667, 1.0, 0.5282], ["C", 0.3333, 0.3333, 0.5282], ["C", 0.5, 0.6667, 0.5282], ["C", 0.5, 0.1667, 0.5282], ["C", 0.6667, 0.5, 0.5282], ["C", 0.8333, 0.8333, 0.5282], ["C", 0.6667, 1.0, 0.5282], ["C", 0.8333, 0.3333, 0.5282], ["C", 0.0, 0.6667, 0.5282], ["C", 0.0, 0.1667, 0.5282], ["Si", 0.1667, 0.5, 0.487], ["Si", 0.3333, 0.8333, 0.487], ["Si", 0.1667, 1.0, 0.487], ["Si", 0.3333, 0.3333, 0.487], ["Si", 0.5, 0.6667, 0.487], ["Si", 0.5, 0.1667, 0.487], ["Si", 0.6667, 0.5, 0.487], ["Si", 0.8333, 0.8333, 0.487], ["Si", 0.6667, 1.0, 0.487], ["Si", 0.8333, 0.3333, 0.487], ["Si", 0.0, 0.6667, 0.487], ["Si", 0.0, 0.1667, 0.487], ["C", 0.1667, 0.6667, 0.4732], ["C", 0.3333, 0.0, 0.4732], ["C", 0.1667, 0.1667, 0.4732], ["C", 0.3333, 0.5, 0.4732], ["C", 0.5, 0.8333, 0.4732], ["C", 0.5, 0.3333, 0.4732], ["C", 0.6667, 0.6667, 0.4732], ["C", 0.8333, 0.0, 0.4732], ["C", 0.6667, 0.1667, 0.4732], ["C", 0.8333, 0.5, 0.4732], ["C", 0.0, 0.8333, 0.4732], ["C", 0.0, 0.3333, 0.4732], ["Si", 0.1667, 0.6667, 0.4321], ["Si", 0.3333, 0.0, 0.4321], ["Si", 0.1667, 0.1667, 0.4321], ["Si", 0.3333, 0.5, 0.4321], ["Si", 0.5, 0.8333, 0.4321], ["Si", 0.5, 0.3333, 0.4321], ["Si", 0.6667, 0.6667, 0.4321], ["Si", 0.8333, 0.0, 0.4321], ["Si", 0.6667, 0.1667, 0.4321], ["Si", 0.8333, 0.5, 0.4321], ["Si", 0.0, 0.8333, 0.4321], ["Si", 0.0, 0.3333, 0.4321], ["C", 1.0, 0.5, 0.4186], ["C", 0.1667, 0.8333, 0.4186], ["C", 0.0, 0.0, 0.4186], ["C", 0.1667, 0.3333, 0.4186], ["C", 0.3333, 0.6667, 0.4186], ["C", 0.3333, 0.1667, 0.4186], ["C", 0.5, 0.5, 0.4186], ["C", 0.6667, 0.8333, 0.4186], ["C", 0.5, 1.0, 0.4186], ["C", 0.6667, 0.3333, 0.4186], ["C", 0.8333, 0.6667, 0.4186], ["C", 0.8333, 0.1667, 0.4186], ["Si", 1.0, 0.5, 0.3773], ["Si", 0.1667, 0.8333, 0.3773], ["Si", 0.0, 0.0, 0.3773], ["Si", 0.1667, 0.3333, 0.3773], ["Si", 0.3333, 0.6667, 0.3773], ["Si", 0.3333, 0.1667, 0.3773], ["Si", 0.5, 0.5, 0.3773], ["Si", 0.6667, 0.8333, 0.3773], ["Si", 0.5, 1.0, 0.3773], ["Si", 0.6667, 0.3333, 0.3773], ["Si", 0.8333, 0.6667, 0.3773], ["Si", 0.8333, 0.1667, 0.3773], ["C", 0.1667, 0.6667, 0.3636], ["C", 0.3333, 0.0, 0.3636], ["C", 0.1667, 0.1667, 0.3636], ["C", 0.3333, 0.5, 0.3636], ["C", 0.5, 0.8333, 0.3636], ["C", 0.5, 0.3333, 0.3636], ["C", 0.6667, 0.6667, 0.3636], ["C", 0.8333, 0.0, 0.3636], ["C", 0.6667, 0.1667, 0.3636], ["C", 0.8333, 0.5, 0.3636], ["C", 0.0, 0.8333, 0.3636], ["C", 0.0, 0.3333, 0.3636], ["H", 0.1667, 0.6667, 0.3403], ["H", 0.3333, 0.0, 0.3403], ["H", 0.1667, 0.1667, 0.3403], ["H", 0.3333, 0.5, 0.3403], ["H", 0.5, 0.8333, 0.3403], ["H", 0.5, 0.3333, 0.3403], ["H", 0.6667, 0.6667, 0.3403], ["H", 0.8333, 0.0, 0.3403], ["H", 0.6667, 0.1667, 0.3403], ["H", 0.8333, 0.5, 0.3403], ["H", 0.0, 0.8333, 0.3403], ["H", 0.0, 0.3333, 0.3403], ["Si", 0.9995, 0.5033, 0.9977], ["Si", 0.1655, 0.8369, 0.9991], ["Si", 0.9956, 0.9984, 0.9995], ["Si", 0.1725, 0.3434, 0.9934], ["Si", 0.3361, 0.6778, 0.0008], ["Si", 0.3341, 0.1687, 0.9996], ["Si", 0.5003, 0.501, 0.002], ["Si", 0.6644, 0.8317, 0.0018], ["Si", 0.5012, 0.0095, 0.0011], ["Si", 0.6672, 0.3397, 0.0018], ["Si", 0.833, 0.6691, 0.0022], ["Si", 0.8278, 0.1642, 0.999], ["C", 0.1653, 0.6685, 0.0129], ["C", 0.3323, 0.0016, 0.0138], ["C", 0.1644, 0.171, 0.0107], ["C", 0.3332, 0.5051, 0.012], ["C", 0.5025, 0.8411, 0.0144], ["C", 0.4989, 0.3344, 0.0151], ["C", 0.6657, 0.6673, 0.0157], ["C", 0.8313, 0.0012, 0.0136], ["C", 0.6688, 0.1728, 0.014], ["C", 0.8359, 0.5035, 0.0143], ["C", 0.9996, 0.8362, 0.0142], ["C", 0.0001, 0.3336, 0.01], ["Si", 0.166, 0.6667, 0.0543], ["Si", 0.3328, 1.0, 0.0547], ["Si", 0.1659, 0.1681, 0.0534], ["Si", 0.3322, 0.5, 0.0541], ["Si", 0.5003, 0.8347, 0.0553], ["Si", 0.4997, 0.3332, 0.0555], ["Si", 0.6665, 0.6667, 0.0559], ["Si", 0.8334, 0.0006, 0.0548], ["Si", 0.6674, 0.1679, 0.0551], ["Si", 0.8344, 0.5007, 0.0551], ["Si", 0.0003, 0.8341, 0.055], ["Si", 0.0006, 0.3333, 0.0532], ["C", 0.1667, 0.5, 0.0684], ["C", 0.3333, 0.8333, 0.0684], ["C", 0.1667, 1.0, 0.0684], ["C", 0.3333, 0.3333, 0.0684], ["C", 0.5, 0.6667, 0.0684], ["C", 0.5, 0.1667, 0.0684], ["C", 0.6667, 0.5, 0.0684], ["C", 0.8333, 0.8333, 0.0684], ["C", 0.6667, 1.0, 0.0684], ["C", 0.8333, 0.3333, 0.0684], ["C", 0.0, 0.6667, 0.0684], ["C", 0.0, 0.1667, 0.0684], ["Si", 0.1667, 0.5, 0.1096], ["Si", 0.3333, 0.8333, 0.1096], ["Si", 0.1667, 1.0, 0.1096], ["Si", 0.3333, 0.3333, 0.1096], ["Si", 0.5, 0.6667, 0.1096], ["Si", 0.5, 0.1667, 0.1096], ["Si", 0.6667, 0.5, 0.1096], ["Si", 0.8333, 0.8333, 0.1096], ["Si", 0.6667, 1.0, 0.1096], ["Si", 0.8333, 0.3333, 0.1096], ["Si", 0.0, 0.6667, 0.1096], ["Si", 0.0, 0.1667, 0.1096], ["C", 0.1667, 0.6667, 0.1234], ["C", 0.3333, 0.0, 0.1234], ["C", 0.1667, 0.1667, 0.1234], ["C", 0.3333, 0.5, 0.1234], ["C", 0.5, 0.8333, 0.1234], ["C", 0.5, 0.3333, 0.1234], ["C", 0.6667, 0.6667, 0.1234], ["C", 0.8333, 0.0, 0.1234], ["C", 0.6667, 0.1667, 0.1234], ["C", 0.8333, 0.5, 0.1234], ["C", 0.0, 0.8333, 0.1234], ["C", 0.0, 0.3333, 0.1234], ["Si", 0.1667, 0.6667, 0.1645], ["Si", 0.3333, 0.0, 0.1645], ["Si", 0.1667, 0.1667, 0.1645], ["Si", 0.3333, 0.5, 0.1645], ["Si", 0.5, 0.8333, 0.1645], ["Si", 0.5, 0.3333, 0.1645], ["Si", 0.6667, 0.6667, 0.1645], ["Si", 0.8333, 0.0, 0.1645], ["Si", 0.6667, 0.1667, 0.1645], ["Si", 0.8333, 0.5, 0.1645], ["Si", 0.0, 0.8333, 0.1645], ["Si", 0.0, 0.3333, 0.1645], ["C", 1.0, 0.5, 0.178], ["C", 0.1667, 0.8333, 0.178], ["C", 0.0, 0.0, 0.178], ["C", 0.1667, 0.3333, 0.178], ["C", 0.3333, 0.6667, 0.178], ["C", 0.3333, 0.1667, 0.178], ["C", 0.5, 0.5, 0.178], ["C", 0.6667, 0.8333, 0.178], ["C", 0.5, 1.0, 0.178], ["C", 0.6667, 0.3333, 0.178], ["C", 0.8333, 0.6667, 0.178], ["C", 0.8333, 0.1667, 0.178], ["Si", 1.0, 0.5, 0.2193], ["Si", 0.1667, 0.8333, 0.2193], ["Si", 0.0, 0.0, 0.2193], ["Si", 0.1667, 0.3333, 0.2193], ["Si", 0.3333, 0.6667, 0.2193], ["Si", 0.3333, 0.1667, 0.2193], ["Si", 0.5, 0.5, 0.2193], ["Si", 0.6667, 0.8333, 0.2193], ["Si", 0.5, 1.0, 0.2193], ["Si", 0.6667, 0.3333, 0.2193], ["Si", 0.8333, 0.6667, 0.2193], ["Si", 0.8333, 0.1667, 0.2193], ["C", 0.1667, 0.6667, 0.233], ["C", 0.3333, 0.0, 0.233], ["C", 0.1667, 0.1667, 0.233], ["C", 0.3333, 0.5, 0.233], ["C", 0.5, 0.8333, 0.233], ["C", 0.5, 0.3333, 0.233], ["C", 0.6667, 0.6667, 0.233], ["C", 0.8333, 0.0, 0.233], ["C", 0.6667, 0.1667, 0.233], ["C", 0.8333, 0.5, 0.233], ["C", 0.0, 0.8333, 0.233], ["C", 0.0, 0.3333, 0.233], ["H", 0.1667, 0.6667, 0.2563], ["H", 0.3333, 0.0, 0.2563], ["H", 0.1667, 0.1667, 0.2563], ["H", 0.3333, 0.5, 0.2563], ["H", 0.5, 0.8333, 0.2563], ["H", 0.5, 0.3333, 0.2563], ["H", 0.6667, 0.6667, 0.2563], ["H", 0.8333, 0.0, 0.2563], ["H", 0.6667, 0.1667, 0.2563], ["H", 0.8333, 0.5, 0.2563], ["H", 0.0, 0.8333, 0.2563], ["H", 0.0, 0.3333, 0.2563], ["O", 0.8218, 0.1617, 0.6332], ["N", 0.7356, 0.7216, 0.7316], ["O", 0.356, 0.3159, 0.7239], ["O", 0.341, 0.6882, 0.6314], ["O", 0.4599, 0.1849, 0.8985], ["N", 0.9447, 0.1665, 0.8884], ["Y", 0.7311, 0.4649, 0.6681], ["Si", 0.6452, 0.078, 0.9414], ["N", 0.7044, 0.9282, 0.6992], ["Y", 0.5719, 0.5015, 0.7391], ["O", 0.0316, 0.4992, 0.7295], ["N", 0.6614, 0.816, 0.964], ["Si", 0.9334, 0.4496, 0.8263], ["O", 0.2159, 0.8688, 0.7269], ["N", 0.1864, 0.3667, 0.9557], ["N", 0.9896, 0.9224, 0.7056], ["O", 0.4094, 0.5767, 0.8571], ["Si", 0.8175, 0.8233, 0.9489], ["O", 0.2069, 0.1814, 0.777], ["Y", 0.0643, 0.7472, 0.805], ["Y", 0.3353, 0.9906, 0.8729], ["O", 0.5914, 0.4802, 0.859], ["O", 0.5218, 0.4884, 0.6839], ["Si", 0.6608, 0.5005, 0.9529], ["Y", 0.9492, 0.9598, 0.8772], ["Y", 0.448, 0.8783, 0.813], ["O", 0.4412, 0.6314, 0.9243], ["Y", 0.1549, 0.5172, 0.7704], ["O", 0.6418, 0.8111, 0.6348], ["N", 0.8129, 0.6644, 0.9641], ["Si", 0.3483, 0.3347, 0.7858], ["O", 0.9604, 0.9661, 0.9639], ["O", 0.1852, 0.3311, 0.6307], ["O", 0.8504, 0.3359, 0.6907], ["O", 0.2563, 0.7272, 0.7848], ["O", 0.5666, 0.9175, 0.9243], ["N", 0.339, 0.1827, 0.6332], ["O", 0.2956, 0.5062, 0.6916], ["O", 0.8725, 0.0146, 0.7474], ["Y", 0.1014, 0.5387, 0.6767], ["Y", 0.1281, 0.622, 0.8728], ["Si", 0.3437, 0.9128, 0.7036], ["O", 0.3063, 0.0203, 0.6816], ["O", 0.9924, 0.5066, 0.9621], ["O", 0.1819, 0.0867, 0.8768], ["Y", 0.9541, 0.3251, 0.9258], ["O", 0.9201, 0.4921, 0.9012], ["Si", 0.5053, 0.7747, 0.9457], ["O", 0.7142, 0.833, 0.8573], ["N", 0.9404, 0.4883, 0.7904], ["O", 0.5171, 0.497, 0.9663], ["O", 0.6488, 0.4933, 0.9183], ["O", 0.0083, 0.4957, 0.6337], ["Si", 0.1829, 0.1863, 0.6444], ["Y", 0.6758, 0.3537, 0.8866], ["O", 0.3434, 0.4712, 0.7713], ["Y", 0.2847, 0.1751, 0.9227], ["Y", 0.5292, 0.72, 0.6758], ["O", 0.5611, 0.0638, 0.7842], ["Si", 0.427, 0.1232, 0.6558], ["O", 0.508, 0.3485, 0.7783], ["O", 0.5188, 0.0354, 0.9655], ["O", 0.7578, 0.4571, 0.7313], ["N", 0.1773, 0.8225, 0.6336], ["O", 0.0702, 0.4334, 0.8387], ["O", 0.3463, 0.1732, 0.9653], ["Si", 0.8586, 0.3815, 0.725], ["O", 0.7906, 0.2441, 0.7471], ["Y", 0.1906, 0.0653, 0.7304], ["O", 0.5366, 0.012, 0.8517], ["Y", 0.6577, 0.0064, 0.7467], ["O", 0.7074, 0.2013, 0.9169], ["N", 0.0336, 0.0325, 0.6348], ["O", 0.696, 0.9089, 0.8042], ["Y", 0.6866, 0.2968, 0.7852], ["O", 0.8848, 0.8181, 0.8185], ["Si", 0.3265, 0.8262, 0.6461], ["O", 0.3557, 0.3585, 0.8221], ["O", 0.8231, 0.6606, 0.6342], ["O", 0.2398, 0.8258, 0.8377], ["O", 0.1707, 0.4888, 0.905], ["O", 0.9799, 0.1207, 0.8314], ["Y", 0.9731, 0.0174, 0.7894], ["O", 0.5945, 0.6293, 0.8137], ["Y", 0.6995, 0.1086, 0.6715], ["Y", 0.1519, 0.2972, 0.8628], ["O", 0.2185, 0.233, 0.6785], ["O", 0.1782, 0.807, 0.8994], ["O", 0.3609, 0.7168, 0.9656], ["O", 0.1541, 0.8356, 0.9643], ["O", 0.3281, 0.3762, 0.9042], ["Y", 0.0079, 0.6877, 0.9329], ["O", 0.5647, 0.2263, 0.6758], ["O", 0.0522, 0.8806, 0.7688], ["O", 0.7747, 0.3039, 0.8343], ["O", 0.7992, 0.1438, 0.9621], ["N", 0.4759, 0.002, 0.6371], ["Y", 0.9551, 0.7163, 0.7307], ["O", 0.5041, 0.0104, 0.7165], ["N", 0.3318, 0.7798, 0.6812], ["O", 0.6717, 0.3637, 0.9659], ["N", 0.8318, 0.8051, 0.9134], ["Si", 0.2815, 0.4661, 0.9263], ["Y", 0.6054, 0.6463, 0.8915], ["Si", 0.3451, 0.3853, 0.6932], ["O", 0.9569, 0.6349, 0.6856], ["Si", 0.485, 0.5079, 0.8376], ["O", 0.6665, 0.348, 0.6293], ["Y", 0.008, 0.8385, 0.6606], ["Si", 0.8267, 0.8969, 0.7184], ["O", 0.9499, 0.5919, 0.8434], ["Y", 0.7765, 0.1008, 0.8516], ["Si", 0.722, 0.7927, 0.8229]]}, "structure_after_r2scan": {"lattice_angstrom": [[9.228, 5.328, 0.0], [-9.228, 5.328, 0.0], [0.0, 0.0, 45.935]], "sites_fractional": [["Si", 0.0013, 0.4972, 0.5984], ["Si", 0.1655, 0.8289, 0.5971], ["Si", 0.0021, 0.0027, 0.5981], ["Si", 0.1654, 0.3309, 0.5953], ["Si", 0.3338, 0.6698, 0.5952], ["Si", 0.3338, 0.1659, 0.5957], ["Si", 0.5005, 0.4988, 0.5889], ["Si", 0.6623, 0.8309, 0.6], ["Si", 0.4984, 0.0037, 0.5976], ["Si", 0.6715, 0.3355, 0.5953], ["Si", 0.8314, 0.662, 0.5983], ["Si", 0.8323, 0.1641, 0.598], ["C", 0.1657, 0.6633, 0.5823], ["C", 0.3323, 0.9995, 0.5827], ["C", 0.1684, 0.1671, 0.5819], ["C", 0.3334, 0.5012, 0.5831], ["C", 0.5013, 0.8368, 0.5837], ["C", 0.5008, 0.3324, 0.5819], ["C", 0.667, 0.6671, 0.5837], ["C", 0.831, 0.9959, 0.5845], ["C", 0.6662, 0.1658, 0.5831], ["C", 0.837, 0.5015, 0.583], ["C", 0.9978, 0.8314, 0.5845], ["C", 0.9994, 0.3311, 0.5833], ["Si", 0.1659, 0.6661, 0.5419], ["Si", 0.3328, 0.9994, 0.5419], ["Si", 0.166, 0.1657, 0.5415], ["Si", 0.3326, 0.5002, 0.5408], ["Si", 0.5009, 0.8355, 0.5423], ["Si", 0.5, 0.3326, 0.5406], ["Si", 0.6678, 0.6677, 0.5415], ["Si", 0.8325, 0.999, 0.543], ["Si", 0.6666, 0.1658, 0.5421], ["Si", 0.8353, 0.5008, 0.5421], ["Si", 0.9997, 0.8327, 0.5428], ["Si", 0.9991, 0.3324, 0.5422], ["C", 0.1667, 0.5, 0.5282], ["C", 0.3333, 0.8333, 0.5282], ["C", 0.1667, 1.0, 0.5282], ["C", 0.3333, 0.3333, 0.5282], ["C", 0.5, 0.6667, 0.5282], ["C", 0.5, 0.1667, 0.5282], ["C", 0.6667, 0.5, 0.5282], ["C", 0.8333, 0.8333, 0.5282], ["C", 0.6667, 1.0, 0.5282], ["C", 0.8333, 0.3333, 0.5282], ["C", 0.0, 0.6667, 0.5282], ["C", 0.0, 0.1667, 0.5282], ["Si", 0.1667, 0.5, 0.487], ["Si", 0.3333, 0.8333, 0.487], ["Si", 0.1667, 1.0, 0.487], ["Si", 0.3333, 0.3333, 0.487], ["Si", 0.5, 0.6667, 0.487], ["Si", 0.5, 0.1667, 0.487], ["Si", 0.6667, 0.5, 0.487], ["Si", 0.8333, 0.8333, 0.487], ["Si", 0.6667, 1.0, 0.487], ["Si", 0.8333, 0.3333, 0.487], ["Si", 0.0, 0.6667, 0.487], ["Si", 0.0, 0.1667, 0.487], ["C", 0.1667, 0.6667, 0.4732], ["C", 0.3333, 0.0, 0.4732], ["C", 0.1667, 0.1667, 0.4732], ["C", 0.3333, 0.5, 0.4732], ["C", 0.5, 0.8333, 0.4732], ["C", 0.5, 0.3333, 0.4732], ["C", 0.6667, 0.6667, 0.4732], ["C", 0.8333, 0.0, 0.4732], ["C", 0.6667, 0.1667, 0.4732], ["C", 0.8333, 0.5, 0.4732], ["C", 0.0, 0.8333, 0.4732], ["C", 0.0, 0.3333, 0.4732], ["Si", 0.1667, 0.6667, 0.4321], ["Si", 0.3333, 0.0, 0.4321], ["Si", 0.1667, 0.1667, 0.4321], ["Si", 0.3333, 0.5, 0.4321], ["Si", 0.5, 0.8333, 0.4321], ["Si", 0.5, 0.3333, 0.4321], ["Si", 0.6667, 0.6667, 0.4321], ["Si", 0.8333, 0.0, 0.4321], ["Si", 0.6667, 0.1667, 0.4321], ["Si", 0.8333, 0.5, 0.4321], ["Si", 0.0, 0.8333, 0.4321], ["Si", 0.0, 0.3333, 0.4321], ["C", 1.0, 0.5, 0.4186], ["C", 0.1667, 0.8333, 0.4186], ["C", 0.0, 0.0, 0.4186], ["C", 0.1667, 0.3333, 0.4186], ["C", 0.3333, 0.6667, 0.4186], ["C", 0.3333, 0.1667, 0.4186], ["C", 0.5, 0.5, 0.4186], ["C", 0.6667, 0.8333, 0.4186], ["C", 0.5, 1.0, 0.4186], ["C", 0.6667, 0.3333, 0.4186], ["C", 0.8333, 0.6667, 0.4186], ["C", 0.8333, 0.1667, 0.4186], ["Si", 1.0, 0.5, 0.3773], ["Si", 0.1667, 0.8333, 0.3773], ["Si", 0.0, 0.0, 0.3773], ["Si", 0.1667, 0.3333, 0.3773], ["Si", 0.3333, 0.6667, 0.3773], ["Si", 0.3333, 0.1667, 0.3773], ["Si", 0.5, 0.5, 0.3773], ["Si", 0.6667, 0.8333, 0.3773], ["Si", 0.5, 1.0, 0.3773], ["Si", 0.6667, 0.3333, 0.3773], ["Si", 0.8333, 0.6667, 0.3773], ["Si", 0.8333, 0.1667, 0.3773], ["C", 0.1667, 0.6667, 0.3636], ["C", 0.3333, 0.0, 0.3636], ["C", 0.1667, 0.1667, 0.3636], ["C", 0.3333, 0.5, 0.3636], ["C", 0.5, 0.8333, 0.3636], ["C", 0.5, 0.3333, 0.3636], ["C", 0.6667, 0.6667, 0.3636], ["C", 0.8333, 0.0, 0.3636], ["C", 0.6667, 0.1667, 0.3636], ["C", 0.8333, 0.5, 0.3636], ["C", 0.0, 0.8333, 0.3636], ["C", 0.0, 0.3333, 0.3636], ["H", 0.1667, 0.6667, 0.3403], ["H", 0.3333, 0.0, 0.3403], ["H", 0.1667, 0.1667, 0.3403], ["H", 0.3333, 0.5, 0.3403], ["H", 0.5, 0.8333, 0.3403], ["H", 0.5, 0.3333, 0.3403], ["H", 0.6667, 0.6667, 0.3403], ["H", 0.8333, 0.0, 0.3403], ["H", 0.6667, 0.1667, 0.3403], ["H", 0.8333, 0.5, 0.3403], ["H", 0.0, 0.8333, 0.3403], ["H", 0.0, 0.3333, 0.3403], ["Si", 0.9988, 0.4995, 0.998], ["Si", 0.165, 0.8339, 0.9989], ["Si", 0.9943, 0.9943, 0.9994], ["Si", 0.1714, 0.3396, 0.9939], ["Si", 0.3359, 0.6747, 0.0007], ["Si", 0.3333, 0.1661, 0.9998], ["Si", 0.5006, 0.4981, 0.0018], ["Si", 0.6636, 0.8285, 0.0018], ["Si", 0.5004, 0.0063, 0.001], ["Si", 0.6666, 0.3357, 0.0022], ["Si", 0.8324, 0.6652, 0.0024], ["Si", 0.8273, 0.1608, 0.9995], ["C", 0.1654, 0.666, 0.0128], ["C", 0.3318, 0.9991, 0.0137], ["C", 0.1634, 0.1674, 0.0107], ["C", 0.3338, 0.5029, 0.0119], ["C", 0.5019, 0.8385, 0.0144], ["C", 0.4983, 0.3318, 0.0151], ["C", 0.6655, 0.6648, 0.0156], ["C", 0.831, 0.9983, 0.0137], ["C", 0.6681, 0.1695, 0.0142], ["C", 0.8355, 0.5002, 0.0145], ["C", 0.9994, 0.8332, 0.0142], ["C", 0.9994, 0.3307, 0.0103], ["Si", 0.166, 0.6663, 0.0542], ["Si", 0.3327, 0.9994, 0.0546], ["Si", 0.1654, 0.1671, 0.0534], ["Si", 0.3326, 0.4997, 0.0541], ["Si", 0.5004, 0.8344, 0.0552], ["Si", 0.4995, 0.3328, 0.0554], ["Si", 0.6664, 0.6662, 0.0557], ["Si", 0.8332, 1.0, 0.0548], ["Si", 0.6672, 0.1673, 0.0552], ["Si", 0.8343, 0.5002, 0.0551], ["Si", 0.0002, 0.8335, 0.0549], ["Si", 0.0003, 0.3325, 0.0533], ["C", 0.1667, 0.5, 0.0684], ["C", 0.3333, 0.8333, 0.0684], ["C", 0.1667, 1.0, 0.0684], ["C", 0.3333, 0.3333, 0.0684], ["C", 0.5, 0.6667, 0.0684], ["C", 0.5, 0.1667, 0.0684], ["C", 0.6667, 0.5, 0.0684], ["C", 0.8333, 0.8333, 0.0684], ["C", 0.6667, 1.0, 0.0684], ["C", 0.8333, 0.3333, 0.0684], ["C", 0.0, 0.6667, 0.0684], ["C", 0.0, 0.1667, 0.0684], ["Si", 0.1667, 0.5, 0.1096], ["Si", 0.3333, 0.8333, 0.1096], ["Si", 0.1667, 1.0, 0.1096], ["Si", 0.3333, 0.3333, 0.1096], ["Si", 0.5, 0.6667, 0.1096], ["Si", 0.5, 0.1667, 0.1096], ["Si", 0.6667, 0.5, 0.1096], ["Si", 0.8333, 0.8333, 0.1096], ["Si", 0.6667, 1.0, 0.1096], ["Si", 0.8333, 0.3333, 0.1096], ["Si", 0.0, 0.6667, 0.1096], ["Si", 0.0, 0.1667, 0.1096], ["C", 0.1667, 0.6667, 0.1234], ["C", 0.3333, 0.0, 0.1234], ["C", 0.1667, 0.1667, 0.1234], ["C", 0.3333, 0.5, 0.1234], ["C", 0.5, 0.8333, 0.1234], ["C", 0.5, 0.3333, 0.1234], ["C", 0.6667, 0.6667, 0.1234], ["C", 0.8333, 0.0, 0.1234], ["C", 0.6667, 0.1667, 0.1234], ["C", 0.8333, 0.5, 0.1234], ["C", 0.0, 0.8333, 0.1234], ["C", 0.0, 0.3333, 0.1234], ["Si", 0.1667, 0.6667, 0.1645], ["Si", 0.3333, 0.0, 0.1645], ["Si", 0.1667, 0.1667, 0.1645], ["Si", 0.3333, 0.5, 0.1645], ["Si", 0.5, 0.8333, 0.1645], ["Si", 0.5, 0.3333, 0.1645], ["Si", 0.6667, 0.6667, 0.1645], ["Si", 0.8333, 0.0, 0.1645], ["Si", 0.6667, 0.1667, 0.1645], ["Si", 0.8333, 0.5, 0.1645], ["Si", 0.0, 0.8333, 0.1645], ["Si", 0.0, 0.3333, 0.1645], ["C", 1.0, 0.5, 0.178], ["C", 0.1667, 0.8333, 0.178], ["C", 0.0, 0.0, 0.178], ["C", 0.1667, 0.3333, 0.178], ["C", 0.3333, 0.6667, 0.178], ["C", 0.3333, 0.1667, 0.178], ["C", 0.5, 0.5, 0.178], ["C", 0.6667, 0.8333, 0.178], ["C", 0.5, 1.0, 0.178], ["C", 0.6667, 0.3333, 0.178], ["C", 0.8333, 0.6667, 0.178], ["C", 0.8333, 0.1667, 0.178], ["Si", 1.0, 0.5, 0.2193], ["Si", 0.1667, 0.8333, 0.2193], ["Si", 0.0, 0.0, 0.2193], ["Si", 0.1667, 0.3333, 0.2193], ["Si", 0.3333, 0.6667, 0.2193], ["Si", 0.3333, 0.1667, 0.2193], ["Si", 0.5, 0.5, 0.2193], ["Si", 0.6667, 0.8333, 0.2193], ["Si", 0.5, 1.0, 0.2193], ["Si", 0.6667, 0.3333, 0.2193], ["Si", 0.8333, 0.6667, 0.2193], ["Si", 0.8333, 0.1667, 0.2193], ["C", 0.1667, 0.6667, 0.233], ["C", 0.3333, 0.0, 0.233], ["C", 0.1667, 0.1667, 0.233], ["C", 0.3333, 0.5, 0.233], ["C", 0.5, 0.8333, 0.233], ["C", 0.5, 0.3333, 0.233], ["C", 0.6667, 0.6667, 0.233], ["C", 0.8333, 0.0, 0.233], ["C", 0.6667, 0.1667, 0.233], ["C", 0.8333, 0.5, 0.233], ["C", 0.0, 0.8333, 0.233], ["C", 0.0, 0.3333, 0.233], ["H", 0.1667, 0.6667, 0.2563], ["H", 0.3333, 0.0, 0.2563], ["H", 0.1667, 0.1667, 0.2563], ["H", 0.3333, 0.5, 0.2563], ["H", 0.5, 0.8333, 0.2563], ["H", 0.5, 0.3333, 0.2563], ["H", 0.6667, 0.6667, 0.2563], ["H", 0.8333, 0.0, 0.2563], ["H", 0.6667, 0.1667, 0.2563], ["H", 0.8333, 0.5, 0.2563], ["H", 0.0, 0.8333, 0.2563], ["H", 0.0, 0.3333, 0.2563], ["O", 0.8243, 0.1599, 0.6327], ["N", 0.7112, 0.7028, 0.7246], ["O", 0.3501, 0.3034, 0.7231], ["O", 0.3383, 0.6824, 0.6312], ["O", 0.4662, 0.1677, 0.8966], ["N", 0.9414, 0.1484, 0.8885], ["Y", 0.724, 0.4577, 0.668], ["Si", 0.6453, 0.07, 0.9417], ["N", 0.7007, 0.9307, 0.6986], ["Y", 0.561, 0.4853, 0.7388], ["O", 0.0237, 0.4898, 0.7289], ["N", 0.6594, 0.8096, 0.9639], ["Si", 0.932, 0.4265, 0.8266], ["O", 0.1972, 0.8486, 0.7252], ["N", 0.1834, 0.3622, 0.9563], ["N", 0.98, 0.9123, 0.7052], ["O", 0.4028, 0.5501, 0.8566], ["Si", 0.8146, 0.8144, 0.949], ["O", 0.1996, 0.1595, 0.7761], ["Y", 0.0602, 0.7237, 0.8048], ["Y", 0.3354, 0.9694, 0.8725], ["O", 0.5867, 0.4558, 0.8587], ["O", 0.5073, 0.4728, 0.6816], ["Si", 0.6623, 0.4928, 0.953], ["Y", 0.9468, 0.9431, 0.878], ["Y", 0.4457, 0.8552, 0.8127], ["O", 0.4375, 0.6232, 0.9239], ["Y", 0.151, 0.499, 0.7687], ["O", 0.6398, 0.8074, 0.635], ["N", 0.8119, 0.6572, 0.9642], ["Si", 0.3415, 0.3118, 0.7854], ["O", 0.9566, 0.9578, 0.9639], ["O", 0.1839, 0.327, 0.6308], ["O", 0.8437, 0.3291, 0.6901], ["O", 0.2534, 0.7067, 0.7841], ["O", 0.5641, 0.9104, 0.9243], ["N", 0.3352, 0.1774, 0.6336], ["O", 0.2846, 0.4941, 0.6937], ["O", 0.8558, 0.9874, 0.7481], ["Y", 0.096, 0.5313, 0.6764], ["Y", 0.1258, 0.6017, 0.873], ["Si", 0.3332, 0.9003, 0.7037], ["O", 0.3003, 0.0121, 0.6819], ["O", 0.9915, 0.5002, 0.9624], ["O", 0.1803, 0.067, 0.8783], ["Y", 0.9564, 0.3127, 0.9265], ["O", 0.9252, 0.4799, 0.9015], ["Si", 0.5041, 0.767, 0.9454], ["O", 0.7107, 0.8048, 0.8578], ["N", 0.9389, 0.4628, 0.7906], ["O", 0.5193, 0.4923, 0.966], ["O", 0.6532, 0.4795, 0.9183], ["O", 0.0052, 0.4911, 0.6334], ["Si", 0.178, 0.18, 0.6443], ["Y", 0.6833, 0.3417, 0.8862], ["O", 0.3374, 0.4498, 0.7713], ["Y", 0.2966, 0.1605, 0.9219], ["Y", 0.5338, 0.7142, 0.6773], ["O", 0.5643, 0.0485, 0.7859], ["Si", 0.4221, 0.1165, 0.6561], ["O", 0.5003, 0.3259, 0.7773], ["O", 0.5182, 0.0312, 0.9654], ["O", 0.753, 0.45, 0.7313], ["N", 0.1758, 0.8173, 0.6338], ["O", 0.0668, 0.4101, 0.8396], ["O", 0.3452, 0.1712, 0.9654], ["Si", 0.8508, 0.3719, 0.7245], ["O", 0.7824, 0.2329, 0.7462], ["Y", 0.1828, 0.0531, 0.729], ["O", 0.5324, 0.9821, 0.8517], ["Y", 0.6504, 0.9966, 0.746], ["O", 0.7107, 0.193, 0.9172], ["N", 0.0298, 0.0263, 0.6346], ["O", 0.6903, 0.8839, 0.8055], ["Y", 0.682, 0.2796, 0.7861], ["O", 0.8787, 0.7914, 0.818], ["Si", 0.3251, 0.8197, 0.646], ["O", 0.3511, 0.3327, 0.8217], ["O", 0.8186, 0.6554, 0.634], ["O", 0.2371, 0.8067, 0.8372], ["O", 0.1708, 0.4636, 0.9035], ["O", 0.9764, 0.0952, 0.8319], ["Y", 0.9641, 0.9921, 0.7896], ["O", 0.5898, 0.6034, 0.8134], ["Y", 0.6977, 0.1043, 0.6699], ["Y", 0.1485, 0.2776, 0.8635], ["O", 0.2062, 0.2214, 0.6787], ["O", 0.181, 0.7886, 0.8995], ["O", 0.3611, 0.7126, 0.9654], ["O", 0.153, 0.8315, 0.9641], ["O", 0.3401, 0.3663, 0.9064], ["Y", 0.0089, 0.6774, 0.9333], ["O", 0.5581, 0.2182, 0.6766], ["O", 0.0382, 0.8533, 0.7687], ["O", 0.7718, 0.2831, 0.8352], ["O", 0.7981, 0.1364, 0.9627], ["N", 0.4724, 0.9973, 0.6371], ["Y", 0.9456, 0.7041, 0.7294], ["O", 0.485, 0.9966, 0.7195], ["N", 0.3306, 0.7732, 0.6811], ["O", 0.6716, 0.3567, 0.9664], ["N", 0.8241, 0.7906, 0.9136], ["Si", 0.2825, 0.4524, 0.9268], ["Y", 0.598, 0.6227, 0.8917], ["Si", 0.3353, 0.3745, 0.6928], ["O", 0.9515, 0.6265, 0.6847], ["Si", 0.48, 0.4824, 0.8373], ["O", 0.6628, 0.3373, 0.6297], ["Y", 0.0032, 0.8313, 0.6601], ["Si", 0.8154, 0.8858, 0.7167], ["O", 0.9478, 0.5694, 0.8434], ["Y", 0.7728, 0.0777, 0.8513], ["Si", 0.7172, 0.7664, 0.8234]]}, "definitions": "The barrier for holes is the channel's valence edge less the insulator's, and that for electrons is the insulator's conduction edge less the channel's. By our own rule, the glass's valence edge passes over one filled level for every 20 anions, which in oxides usually puts it 0.2 to 0.7 eV under the highest, and with nitrogen can put it further. Its conduction edge passes over up to as many empty levels that are spread over fewer than ten atoms.", "run_times": ["r²SCAN and HSE06 on the channel's crystal (8 atoms): 8 s on 16 vCPUs (Intel Xeon).", "melt, quench and vibrations of the glass with PET-MAD, 6 runs (107 atoms): 1,632 to 2,508 s each on 4 vCPUs (AMD EPYC).", "r²SCAN relaxation of the glass in the DFT code, 6 runs (107 atoms): 101 to 307 s each on 16 vCPUs (AMD EPYC, Intel Xeon).", "levels of the glass in the DFT code, once with HSE06 and twice with dielectric-dependent PBE0, 6 runs (107 atoms): 181 to 461 s each on 16 vCPUs (AMD EPYC, Intel Xeon).", "melt and quench of the insulator on the channel with PET-MAD, 10 runs (281 atoms): 1,162 to 1,492 s each on 16 vCPUs (AMD EPYC).", "r²SCAN relaxation of the stack in the DFT code, 10 runs (377 atoms): 168 to 832 s each on 16 vCPUs (AMD EPYC, Intel Xeon)."]}